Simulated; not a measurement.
{"series": "Added H atoms in amorphous In–Ga–Zn oxide (In:Ga:Zn = 1:3:2)", "what_changes": "the site", "about": "These values are gathered from the members' own records, and the series may have further members that aren't given here. A pair of members is compared in the methods that have both. The methods disagree on it if two put it in opposite orders, each by more than any stated margin, and it's otherwise too close to tell if one is within that margin. Signs are counted likewise. A percentage is null where the mean size is within the margin. Agreement between methods doesn't show that they're right.", "quantities": [{"quantity": "the level (+1/−1) from the conduction edge, in eV", "methods_and_checks": ["Plane-wave PAW DFT, in periodic amorphous cells of about 72 metal atoms that a learned potential quenched and r²SCAN relaxed. r²SCAN found the structures, and the hybrids are single points there. DD-PBE0 has 1/ε∞ of exact exchange, and HISS is a double range-separated hybrid. \"HSE06, relaxed\" is no single point, but has each structure converged again in HSE06. At each charge DFT relaxed starting structures about the site, and for a full shell that stayed there a learned potential proposed more. The lowest form at the site was taken, which needn't be the lowest in the cell. Where hops were searched, it then settled, step by step, into any lower minimum that it reaches with its electrons kept, either over less than 0.2 eV or, if that minimum is no hop away, by a way no higher than its lowest hop. Values are for the settled form unless they say otherwise. H was searched throughout one sphere, of radius 3.5 Å about an O, so its forms lie at different places. At +1 it's a hydroxyl. At −1 it was searched as H⁻ on metal, and separately as a hydroxyl beside two electrons that metals trap within 4.2 Å of the H, and a level takes the lower of those in each method unless it says otherwise. That second search mostly began by drawing two metals together as the O between them made way. It had no learned potential, hops or settling, so how fast its form arises is unknown, and charge 0 wasn't started from it. A formation energy has the Fermi level at the conduction edge, counts O from ½O₂ and H from ½H₂ at rest, and has Kumagai and Oba's correction for a charge's images. A level (q/q′) is the Fermi level at which those charges tie. Levels are counted from the same method's conduction edge in the perfect cell, with its atoms at rest, so a negative one is in the gap and a positive one in the band. A site that has no such form, as one that traps nothing, has no value. From each method's conduction edge, 29 levels lay on average 0.57 eV higher in r²SCAN than in the RPA with G₀W₀'s edge, and 0.40 higher in HSE06 (19 and 14% of G₀W₀'s gap). DD-PBE0's and HISS's differed from the RPA's by 2 and 5% of it (root mean squares), though their gaps are 17% wider. In a larger sample r²SCAN's offset from the RPA was about 60% greater in Ga₂O₃ than in In-rich films, and HSE06's 35% (from seven and eight levels), so both probably understate a fall in levels with Ga. Shallow forms may ionise in a larger cell, and are commonest in films with little Ga. We found no measured thermodynamic level or formation energy of this defect in an amorphous film, so those and their trends with composition are unchecked. r²SCAN and HSE06 make H a shallow donor in crystalline ZnO, In₂O₃ and β-Ga₂O₃, as H or muonium is observed to be, while DD-PBE0 and HISS put its (+1/−1) level 0.3 eV under β-Ga₂O₃'s conduction edge. In dense amorphous InGaZnO₄ each method makes the lowest H⁺ stabler than the lowest H⁻ up to the conduction edge, in all eight cells, and in HSE06 no neutral atom was stable at any of 58 sites, as measured carriers and muons imply. A hydroxyl beside two trapped electrons, which was searched after that check, is stabler than the cell's lowest H⁺ at the edge in one of them in DD-PBE0 and HISS, and in none in r²SCAN or HSE06. With no bar set, H⁻'s filled level there (at the 50 or so sites where it stood out from the valence band) was on average 27% shallower in HSE06 than a measured state that grows with H but may be OH's, and 3 to 6% deeper in HISS and DD-PBE0. Five of hydrogen's harmonic wavenumbers in crystalline ZnO and In₂O₃ were 5.3% from measured ones in r²SCAN (root mean square, with the stretches' anharmonicity taken out), which just misses our bar of 5%. HSE06's gap of amorphous InGaZnO₄ is 21% under measured ones, and DD-PBE0's and HISS's are 8 to 9% over."], "members": [{"member": "cell 1, site 112", "note": "Its defect led to a lower form of the cell.", "r²SCAN": 0.61, "HSE06": 0.42, "DD-PBE0": -0.04, "HISS": 0.11, "HSE06, relaxed": 0.38}, {"member": "cell 1, site 116", "r²SCAN": 0.43, "HSE06": 0.21, "DD-PBE0": -0.26, "HISS": -0.11, "HSE06, relaxed": 0.16}, {"member": "cell 1, site 145", "HSE06": 0.69, "DD-PBE0": 0.26, "HISS": 0.49, "HSE06, relaxed": 0.65}, {"member": "cell 1, site 87", "r²SCAN": 0.67, "HSE06": 0.42, "DD-PBE0": -0.04, "HISS": 0.11, "HSE06, relaxed": 0.38}, {"member": "cell 2, site 112", "note": "Its trapped form is shallow in r²SCAN.", "r²SCAN": 0.51, "HSE06": 0.31, "DD-PBE0": -0.12, "HISS": 0.08, "HSE06, relaxed": 0.28}, {"member": "cell 2, site 142", "r²SCAN": 0.68, "HSE06": 0.41, "DD-PBE0": -0.05, "HISS": 0.08, "HSE06, relaxed": 0.39}, {"member": "cell 2, site 167", "r²SCAN": 0.56, "HSE06": 0.33, "DD-PBE0": -0.15, "HISS": 0.0, "HSE06, relaxed": 0.3}, {"member": "cell 2, site 85", "r²SCAN": 0.75, "DD-PBE0": 0.18, "HISS": 0.4, "HSE06, relaxed": 0.59}, {"member": "cell 3, site 119", "r²SCAN": 0.5, "HSE06": 0.25, "DD-PBE0": -0.19, "HISS": 0.0, "HSE06, relaxed": 0.21}, {"member": "cell 3, site 142", "r²SCAN": 0.37, "HSE06": 0.11, "DD-PBE0": -0.35, "HISS": -0.19, "HSE06, relaxed": 0.07}, {"member": "cell 3, site 156", "r²SCAN": 0.66, "HSE06": 0.41, "DD-PBE0": -0.06, "HISS": 0.05, "HSE06, relaxed": 0.37}, {"member": "cell 3, site 72", "note": "Its trapped form is shallow in r²SCAN.", "r²SCAN": 0.66, "HSE06": 0.51, "DD-PBE0": 0.07, "HISS": 0.21}, {"member": "cell 4, site 126", "note": "Its trapped form is shallow in r²SCAN.", "r²SCAN": 0.93, "HSE06": 0.74, "DD-PBE0": 0.31, "HISS": 0.45, "HSE06, relaxed": 0.71}, {"member": "cell 4, site 130", "r²SCAN": 0.85, "HSE06": 0.64, "DD-PBE0": 0.17, "HISS": 0.31, "HSE06, relaxed": 0.61}, {"member": "cell 4, site 145", "note": "Its trapped form is shallow in r²SCAN.", "HSE06": 0.25, "DD-PBE0": -0.2, "HISS": -0.02, "HSE06, relaxed": 0.22}, {"member": "cell 4, site 157", "r²SCAN": 0.66, "HSE06": 0.46, "DD-PBE0": 0.01, "HISS": 0.19, "HSE06, relaxed": 0.43}, {"member": "cell 5, site 123", "r²SCAN": 0.67, "HSE06": 0.4, "DD-PBE0": -0.08, "HISS": 0.01, "HSE06, relaxed": 0.37}, {"member": "cell 5, site 165", "r²SCAN": 0.93, "HSE06": 0.7, "DD-PBE0": 0.26, "HISS": 0.42, "HSE06, relaxed": 0.66}, {"member": "cell 5, site 78", "r²SCAN": 0.61, "HSE06": 0.38, "DD-PBE0": -0.07, "HISS": 0.08, "HSE06, relaxed": 0.35}, {"member": "cell 5, site 98", "r²SCAN": 0.76, "HSE06": 0.51, "DD-PBE0": 0.03, "HISS": 0.12, "HSE06, relaxed": 0.48}, {"member": "cell 6, site 100", "r²SCAN": 0.43, "HSE06": 0.2, "DD-PBE0": -0.25, "HISS": -0.12, "HSE06, relaxed": 0.16}, {"member": "cell 6, site 122", "r²SCAN": 0.47, "HSE06": 0.25, "DD-PBE0": -0.21, "HISS": -0.06, "HSE06, relaxed": 0.21}, {"member": "cell 6, site 134", "r²SCAN": 0.59, "HSE06": 0.37, "DD-PBE0": -0.09, "HISS": 0.05, "HSE06, relaxed": 0.33}, {"member": "cell 6, site 142", "r²SCAN": 0.58, "HSE06": 0.4, "DD-PBE0": -0.03, "HISS": 0.13}, {"member": "cell 7, site 104", "r²SCAN": 0.45, "HSE06": 0.29, "DD-PBE0": -0.14, "HISS": 0.09, "HSE06, relaxed": 0.26}, {"member": "cell 7, site 116", "r²SCAN": 0.49, "HSE06": 0.26, "DD-PBE0": -0.19, "HISS": 0.0, "HSE06, relaxed": 0.22}, {"member": "cell 7, site 155", "r²SCAN": 0.34, "HSE06": 0.12, "DD-PBE0": -0.34, "HISS": -0.13, "HSE06, relaxed": 0.09}, {"member": "cell 7, site 80", "r²SCAN": 0.71, "DD-PBE0": 0.07, "HISS": 0.26, "HSE06, relaxed": 0.5}, {"member": "cell 8, site 108", "HSE06": 0.76, "DD-PBE0": 0.3, "HISS": 0.41}, {"member": "cell 8, site 142", "r²SCAN": 0.65, "HSE06": 0.48, "DD-PBE0": 0.04, "HISS": 0.18, "HSE06, relaxed": 0.45}, {"member": "cell 8, site 146", "r²SCAN": 0.56, "HSE06": 0.33, "DD-PBE0": -0.14, "HISS": 0.01, "HSE06, relaxed": 0.3}, {"member": "cell 8, site 94", "r²SCAN": 0.32, "HSE06": 0.1, "DD-PBE0": -0.38, "HISS": -0.24, "HSE06, relaxed": 0.08}]}, {"quantity": "the level (+1/−1) from the conduction edge once each charge has made the most downhill of its lowest few hops, if any, in eV", "methods_and_checks": ["Plane-wave PAW DFT, in periodic amorphous cells of about 72 metal atoms that a learned potential quenched and r²SCAN relaxed. r²SCAN found the structures, and the hybrids are single points there. DD-PBE0 has 1/ε∞ of exact exchange, and HISS is a double range-separated hybrid. \"HSE06, relaxed\" is no single point, but has each structure converged again in HSE06. At each charge DFT relaxed starting structures about the site, and for a full shell that stayed there a learned potential proposed more. The lowest form at the site was taken, which needn't be the lowest in the cell. Where hops were searched, it then settled, step by step, into any lower minimum that it reaches with its electrons kept, either over less than 0.2 eV or, if that minimum is no hop away, by a way no higher than its lowest hop. Values are for the settled form unless they say otherwise. H was searched throughout one sphere, of radius 3.5 Å about an O, so its forms lie at different places. At +1 it's a hydroxyl. At −1 it was searched as H⁻ on metal, and separately as a hydroxyl beside two electrons that metals trap within 4.2 Å of the H, and a level takes the lower of those in each method unless it says otherwise. That second search mostly began by drawing two metals together as the O between them made way. It had no learned potential, hops or settling, so how fast its form arises is unknown, and charge 0 wasn't started from it. A formation energy has the Fermi level at the conduction edge, counts O from ½O₂ and H from ½H₂ at rest, and has Kumagai and Oba's correction for a charge's images. A level (q/q′) is the Fermi level at which those charges tie. Levels are counted from the same method's conduction edge in the perfect cell, with its atoms at rest, so a negative one is in the gap and a positive one in the band. A site that has no such form, as one that traps nothing, has no value. From each method's conduction edge, 29 levels lay on average 0.57 eV higher in r²SCAN than in the RPA with G₀W₀'s edge, and 0.40 higher in HSE06 (19 and 14% of G₀W₀'s gap). DD-PBE0's and HISS's differed from the RPA's by 2 and 5% of it (root mean squares), though their gaps are 17% wider. In a larger sample r²SCAN's offset from the RPA was about 60% greater in Ga₂O₃ than in In-rich films, and HSE06's 35% (from seven and eight levels), so both probably understate a fall in levels with Ga. Shallow forms may ionise in a larger cell, and are commonest in films with little Ga. We found no measured thermodynamic level or formation energy of this defect in an amorphous film, so those and their trends with composition are unchecked. r²SCAN and HSE06 make H a shallow donor in crystalline ZnO, In₂O₃ and β-Ga₂O₃, as H or muonium is observed to be, while DD-PBE0 and HISS put its (+1/−1) level 0.3 eV under β-Ga₂O₃'s conduction edge. In dense amorphous InGaZnO₄ each method makes the lowest H⁺ stabler than the lowest H⁻ up to the conduction edge, in all eight cells, and in HSE06 no neutral atom was stable at any of 58 sites, as measured carriers and muons imply. A hydroxyl beside two trapped electrons, which was searched after that check, is stabler than the cell's lowest H⁺ at the edge in one of them in DD-PBE0 and HISS, and in none in r²SCAN or HSE06. With no bar set, H⁻'s filled level there (at the 50 or so sites where it stood out from the valence band) was on average 27% shallower in HSE06 than a measured state that grows with H but may be OH's, and 3 to 6% deeper in HISS and DD-PBE0. Five of hydrogen's harmonic wavenumbers in crystalline ZnO and In₂O₃ were 5.3% from measured ones in r²SCAN (root mean square, with the stretches' anharmonicity taken out), which just misses our bar of 5%. HSE06's gap of amorphous InGaZnO₄ is 21% under measured ones, and DD-PBE0's and HISS's are 8 to 9% over."], "members": [{"member": "cell 1, site 112", "note": "Its defect led to a lower form of the cell.", "r²SCAN": 0.61, "HSE06": 0.42, "DD-PBE0": -0.04, "HISS": 0.11, "HSE06, relaxed": 0.38}, {"member": "cell 1, site 116", "r²SCAN": 0.43, "HSE06": 0.21, "DD-PBE0": -0.26, "HISS": -0.11, "HSE06, relaxed": 0.16}, {"member": "cell 1, site 145", "HSE06": 0.65, "DD-PBE0": 0.2, "HISS": 0.4, "HSE06, relaxed": 0.6}, {"member": "cell 1, site 87", "r²SCAN": 0.67, "HSE06": 0.42, "DD-PBE0": -0.04, "HISS": 0.11, "HSE06, relaxed": 0.38}, {"member": "cell 2, site 112", "note": "Its trapped form is shallow in r²SCAN.", "r²SCAN": 0.56, "HSE06": 0.33, "DD-PBE0": -0.12, "HISS": 0.04, "HSE06, relaxed": 0.3}, {"member": "cell 2, site 142", "r²SCAN": 0.68, "HSE06": 0.41, "DD-PBE0": -0.05, "HISS": 0.08, "HSE06, relaxed": 0.39}, {"member": "cell 2, site 167", "r²SCAN": 0.56, "HSE06": 0.33, "DD-PBE0": -0.15, "HISS": 0.0, "HSE06, relaxed": 0.3}, {"member": "cell 2, site 85", "r²SCAN": 0.75, "DD-PBE0": 0.18, "HISS": 0.4, "HSE06, relaxed": 0.59}, {"member": "cell 3, site 119", "r²SCAN": 0.5, "HSE06": 0.25, "DD-PBE0": -0.19, "HISS": 0.0, "HSE06, relaxed": 0.21}, {"member": "cell 3, site 142", "r²SCAN": 0.37, "HSE06": 0.11, "DD-PBE0": -0.35, "HISS": -0.19, "HSE06, relaxed": 0.07}, {"member": "cell 3, site 156", "r²SCAN": 0.66, "HSE06": 0.41, "DD-PBE0": -0.06, "HISS": 0.05, "HSE06, relaxed": 0.37}, {"member": "cell 3, site 72", "note": "Its trapped form is shallow in r²SCAN.", "r²SCAN": 0.66, "HSE06": 0.51, "DD-PBE0": 0.07, "HISS": 0.21}, {"member": "cell 4, site 126", "note": "Its trapped form is shallow in r²SCAN.", "r²SCAN": 0.93, "HSE06": 0.74, "DD-PBE0": 0.31, "HISS": 0.45, "HSE06, relaxed": 0.71}, {"member": "cell 4, site 130", "r²SCAN": 0.85, "HSE06": 0.64, "DD-PBE0": 0.17, "HISS": 0.31, "HSE06, relaxed": 0.61}, {"member": "cell 4, site 145", "note": "Its trapped form is shallow in r²SCAN.", "HSE06": 0.25, "DD-PBE0": -0.2, "HISS": -0.02, "HSE06, relaxed": 0.22}, {"member": "cell 4, site 157", "r²SCAN": 0.66, "HSE06": 0.46, "DD-PBE0": 0.01, "HISS": 0.19, "HSE06, relaxed": 0.43}, {"member": "cell 5, site 123", "r²SCAN": 0.77, "HSE06": 0.51, "DD-PBE0": 0.03, "HISS": 0.13, "HSE06, relaxed": 0.48}, {"member": "cell 5, site 165", "r²SCAN": 0.93, "HSE06": 0.7, "DD-PBE0": 0.26, "HISS": 0.42, "HSE06, relaxed": 0.66}, {"member": "cell 5, site 78", "r²SCAN": 0.61, "HSE06": 0.38, "DD-PBE0": -0.07, "HISS": 0.08, "HSE06, relaxed": 0.35}, {"member": "cell 5, site 98", "r²SCAN": 0.76, "HSE06": 0.51, "DD-PBE0": 0.03, "HISS": 0.12, "HSE06, relaxed": 0.48}, {"member": "cell 6, site 100", "r²SCAN": 0.43, "HSE06": 0.2, "DD-PBE0": -0.25, "HISS": -0.12, "HSE06, relaxed": 0.16}, {"member": "cell 6, site 122", "r²SCAN": 0.47, "HSE06": 0.25, "DD-PBE0": -0.21, "HISS": -0.06, "HSE06, relaxed": 0.21}, {"member": "cell 6, site 134", "r²SCAN": 0.59, "HSE06": 0.37, "DD-PBE0": -0.09, "HISS": 0.05, "HSE06, relaxed": 0.33}, {"member": "cell 6, site 142", "r²SCAN": 0.58, "HSE06": 0.4, "DD-PBE0": -0.03, "HISS": 0.13}, {"member": "cell 7, site 104", "r²SCAN": 0.45, "HSE06": 0.29, "DD-PBE0": -0.14, "HISS": 0.09, "HSE06, relaxed": 0.26}, {"member": "cell 7, site 116", "r²SCAN": 0.49, "HSE06": 0.26, "DD-PBE0": -0.19, "HISS": 0.0, "HSE06, relaxed": 0.22}, {"member": "cell 7, site 155", "r²SCAN": 0.34, "HSE06": 0.12, "DD-PBE0": -0.34, "HISS": -0.13, "HSE06, relaxed": 0.09}, {"member": "cell 7, site 80", "r²SCAN": 0.71, "DD-PBE0": 0.07, "HISS": 0.26, "HSE06, relaxed": 0.5}, {"member": "cell 8, site 108", "HSE06": 0.76, "DD-PBE0": 0.3, "HISS": 0.41}, {"member": "cell 8, site 142", "r²SCAN": 0.65, "HSE06": 0.48, "DD-PBE0": 0.04, "HISS": 0.18, "HSE06, relaxed": 0.45}, {"member": "cell 8, site 146", "r²SCAN": 0.56, "HSE06": 0.33, "DD-PBE0": -0.14, "HISS": 0.01, "HSE06, relaxed": 0.3}, {"member": "cell 8, site 94", "HSE06": 0.37, "DD-PBE0": -0.09, "HISS": 0.1, "HSE06, relaxed": 0.35}]}, {"quantity": "the formation energy at charge +1, in eV", "methods_and_checks": ["Plane-wave PAW DFT, in periodic amorphous cells of about 72 metal atoms that a learned potential quenched and r²SCAN relaxed. r²SCAN found the structures, and the hybrids are single points there. DD-PBE0 has 1/ε∞ of exact exchange, and HISS is a double range-separated hybrid. \"HSE06, relaxed\" is no single point, but has each structure converged again in HSE06. At each charge DFT relaxed starting structures about the site, and for a full shell that stayed there a learned potential proposed more. The lowest form at the site was taken, which needn't be the lowest in the cell. Where hops were searched, it then settled, step by step, into any lower minimum that it reaches with its electrons kept, either over less than 0.2 eV or, if that minimum is no hop away, by a way no higher than its lowest hop. Values are for the settled form unless they say otherwise. H was searched throughout one sphere, of radius 3.5 Å about an O, so its forms lie at different places. At +1 it's a hydroxyl. At −1 it was searched as H⁻ on metal, and separately as a hydroxyl beside two electrons that metals trap within 4.2 Å of the H, and a level takes the lower of those in each method unless it says otherwise. That second search mostly began by drawing two metals together as the O between them made way. It had no learned potential, hops or settling, so how fast its form arises is unknown, and charge 0 wasn't started from it. A formation energy has the Fermi level at the conduction edge, counts O from ½O₂ and H from ½H₂ at rest, and has Kumagai and Oba's correction for a charge's images. A level (q/q′) is the Fermi level at which those charges tie. Levels are counted from the same method's conduction edge in the perfect cell, with its atoms at rest, so a negative one is in the gap and a positive one in the band. A site that has no such form, as one that traps nothing, has no value. From each method's conduction edge, 29 levels lay on average 0.57 eV higher in r²SCAN than in the RPA with G₀W₀'s edge, and 0.40 higher in HSE06 (19 and 14% of G₀W₀'s gap). DD-PBE0's and HISS's differed from the RPA's by 2 and 5% of it (root mean squares), though their gaps are 17% wider. In a larger sample r²SCAN's offset from the RPA was about 60% greater in Ga₂O₃ than in In-rich films, and HSE06's 35% (from seven and eight levels), so both probably understate a fall in levels with Ga. Shallow forms may ionise in a larger cell, and are commonest in films with little Ga. We found no measured thermodynamic level or formation energy of this defect in an amorphous film, so those and their trends with composition are unchecked. r²SCAN and HSE06 make H a shallow donor in crystalline ZnO, In₂O₃ and β-Ga₂O₃, as H or muonium is observed to be, while DD-PBE0 and HISS put its (+1/−1) level 0.3 eV under β-Ga₂O₃'s conduction edge. In dense amorphous InGaZnO₄ each method makes the lowest H⁺ stabler than the lowest H⁻ up to the conduction edge, in all eight cells, and in HSE06 no neutral atom was stable at any of 58 sites, as measured carriers and muons imply. A hydroxyl beside two trapped electrons, which was searched after that check, is stabler than the cell's lowest H⁺ at the edge in one of them in DD-PBE0 and HISS, and in none in r²SCAN or HSE06. With no bar set, H⁻'s filled level there (at the 50 or so sites where it stood out from the valence band) was on average 27% shallower in HSE06 than a measured state that grows with H but may be OH's, and 3 to 6% deeper in HISS and DD-PBE0. Five of hydrogen's harmonic wavenumbers in crystalline ZnO and In₂O₃ were 5.3% from measured ones in r²SCAN (root mean square, with the stretches' anharmonicity taken out), which just misses our bar of 5%. HSE06's gap of amorphous InGaZnO₄ is 21% under measured ones, and DD-PBE0's and HISS's are 8 to 9% over."], "members": [{"member": "cell 1, site 112", "note": "Its own metals are GaZn. Its defect led to a lower form of the cell.", "r²SCAN": -0.8, "DD-PBE0": -0.12, "HISS": -0.24, "HSE06, relaxed": -0.53}, {"member": "cell 1, site 116", "note": "Its own metals are InGa.", "r²SCAN": -0.63, "HSE06": -0.44, "DD-PBE0": 0.0, "HISS": -0.16, "HSE06, relaxed": -0.39}, {"member": "cell 1, site 145", "note": "Its own metals are InZn.", "r²SCAN": -0.96, "HSE06": -0.76, "DD-PBE0": -0.31, "HISS": -0.46, "HSE06, relaxed": -0.72}, {"member": "cell 1, site 87", "note": "Its own metals are InZn.", "r²SCAN": -0.66, "HSE06": -0.45, "DD-PBE0": -0.01, "HISS": -0.16, "HSE06, relaxed": -0.41}, {"member": "cell 2, site 112", "note": "Its own metals are InGaZn.", "HSE06": -0.39, "DD-PBE0": 0.05, "HISS": -0.13}, {"member": "cell 2, site 142", "note": "Its own metals are InZn2.", "HSE06": -0.68, "DD-PBE0": -0.21, "HISS": -0.24, "HSE06, relaxed": -0.65}, {"member": "cell 2, site 167", "note": "Its own metals are GaZn2.", "r²SCAN": -0.72, "HSE06": -0.5, "DD-PBE0": -0.03, "HISS": -0.13, "HSE06, relaxed": -0.47}, {"member": "cell 2, site 85", "note": "Its own metals are InZn2.", "r²SCAN": -0.53, "HSE06": -0.3, "DD-PBE0": 0.17, "HISS": 0.04, "HSE06, relaxed": -0.27}, {"member": "cell 3, site 119", "note": "Its own metals are In2Ga.", "r²SCAN": -0.49, "HSE06": -0.23, "DD-PBE0": 0.25, "HISS": 0.18, "HSE06, relaxed": -0.19}, {"member": "cell 3, site 142", "note": "Its own metals are InGa2.", "r²SCAN": -0.41, "HSE06": -0.13, "DD-PBE0": 0.35, "HISS": 0.27, "HSE06, relaxed": -0.08}, {"member": "cell 3, site 156", "note": "Its own metals are GaZn2.", "r²SCAN": -0.56, "HSE06": -0.3, "DD-PBE0": 0.18, "HISS": 0.13, "HSE06, relaxed": -0.26}, {"member": "cell 3, site 72", "note": "Its own metals are In2Zn.", "r²SCAN": -0.53, "HSE06": -0.3, "DD-PBE0": 0.16, "HISS": 0.07, "HSE06, relaxed": -0.26}, {"member": "cell 4, site 126", "note": "Its own metals are Zn3.", "r²SCAN": -0.76, "HSE06": -0.67, "DD-PBE0": -0.23, "HISS": -0.43, "HSE06, relaxed": -0.64}, {"member": "cell 4, site 130", "note": "Its own metals are InZn2.", "r²SCAN": -0.38, "HSE06": -0.11, "HISS": 0.25, "HSE06, relaxed": -0.08}, {"member": "cell 4, site 145", "note": "Its own metals are Ga2.", "r²SCAN": -0.54, "HSE06": -0.33, "DD-PBE0": 0.14, "HISS": -0.01, "HSE06, relaxed": -0.3}, {"member": "cell 4, site 157", "note": "Its own metals are GaZn.", "r²SCAN": -0.45, "HSE06": -0.23, "DD-PBE0": 0.22, "HISS": 0.05, "HSE06, relaxed": -0.21}, {"member": "cell 5, site 123", "note": "Its own metals are InGaZn.", "r²SCAN": -0.32, "HSE06": -0.04, "DD-PBE0": 0.47, "HISS": 0.44, "HSE06, relaxed": -0.01}, {"member": "cell 5, site 165", "note": "Its own metals are InGa.", "r²SCAN": -1.07, "HSE06": -0.81, "DD-PBE0": -0.34, "HISS": -0.44, "HSE06, relaxed": -0.78}, {"member": "cell 5, site 78", "note": "Its own metals are Ga2.", "r²SCAN": -0.51, "HSE06": -0.25, "DD-PBE0": 0.25, "HISS": 0.2, "HSE06, relaxed": -0.22}, {"member": "cell 5, site 98", "note": "Its own metals are InZn.", "r²SCAN": -0.67, "HSE06": -0.38, "DD-PBE0": 0.12, "HISS": 0.1, "HSE06, relaxed": -0.35}, {"member": "cell 6, site 100", "note": "Its own metals are InZn2.", "r²SCAN": -0.51, "HSE06": -0.3, "DD-PBE0": 0.15, "HISS": 0.06, "HSE06, relaxed": -0.25}, {"member": "cell 6, site 122", "note": "Its own metals are GaZn2.", "r²SCAN": -0.3, "HSE06": -0.06, "DD-PBE0": 0.42, "HSE06, relaxed": 0.01}, {"member": "cell 6, site 134", "note": "Its own metals are InGa.", "r²SCAN": -0.56, "HSE06": -0.33, "DD-PBE0": 0.12, "HISS": -0.02, "HSE06, relaxed": -0.28}, {"member": "cell 6, site 142", "note": "Its own metals are GaZn.", "r²SCAN": -0.26, "HSE06": -0.07, "DD-PBE0": 0.39, "HISS": 0.33, "HSE06, relaxed": -0.02}, {"member": "cell 7, site 104", "note": "Its own metals are InGaZn.", "HSE06": -0.4, "DD-PBE0": 0.06, "HISS": -0.08, "HSE06, relaxed": -0.37}, {"member": "cell 7, site 116", "note": "Its own metals are In2.", "HSE06": -0.41, "DD-PBE0": 0.04, "HISS": -0.12, "HSE06, relaxed": -0.39}, {"member": "cell 7, site 155", "note": "Its own metals are InGaZn.", "r²SCAN": -0.16, "HSE06": 0.13, "DD-PBE0": 0.61, "HISS": 0.54, "HSE06, relaxed": 0.16}, {"member": "cell 7, site 80", "note": "Its own metals are InGa.", "HSE06": -0.48, "DD-PBE0": 0.01, "HISS": -0.08, "HSE06, relaxed": -0.46}, {"member": "cell 8, site 108", "note": "Its own metals are GaZn.", "r²SCAN": -0.9, "HSE06": -0.7, "DD-PBE0": -0.25, "HISS": -0.4, "HSE06, relaxed": -0.67}, {"member": "cell 8, site 142", "note": "Its own metals are GaZn.", "r²SCAN": -0.42, "HSE06": -0.21, "DD-PBE0": 0.26, "HISS": 0.15, "HSE06, relaxed": -0.18}, {"member": "cell 8, site 146", "note": "Its own metals are InZn2.", "r²SCAN": -0.82, "HSE06": -0.59, "DD-PBE0": -0.13, "HISS": -0.24}, {"member": "cell 8, site 94", "note": "Its own metals are Ga2.", "r²SCAN": -0.16, "HSE06": 0.09, "DD-PBE0": 0.59, "HISS": 0.53, "HSE06, relaxed": 0.12}]}, {"quantity": "the formation energy at charge −1, in eV", "methods_and_checks": ["Plane-wave PAW DFT, in periodic amorphous cells of about 72 metal atoms that a learned potential quenched and r²SCAN relaxed. r²SCAN found the structures, and the hybrids are single points there. DD-PBE0 has 1/ε∞ of exact exchange, and HISS is a double range-separated hybrid. \"HSE06, relaxed\" is no single point, but has each structure converged again in HSE06. At each charge DFT relaxed starting structures about the site, and for a full shell that stayed there a learned potential proposed more. The lowest form at the site was taken, which needn't be the lowest in the cell. Where hops were searched, it then settled, step by step, into any lower minimum that it reaches with its electrons kept, either over less than 0.2 eV or, if that minimum is no hop away, by a way no higher than its lowest hop. Values are for the settled form unless they say otherwise. H was searched throughout one sphere, of radius 3.5 Å about an O, so its forms lie at different places. At +1 it's a hydroxyl. At −1 it was searched as H⁻ on metal, and separately as a hydroxyl beside two electrons that metals trap within 4.2 Å of the H, and a level takes the lower of those in each method unless it says otherwise. That second search mostly began by drawing two metals together as the O between them made way. It had no learned potential, hops or settling, so how fast its form arises is unknown, and charge 0 wasn't started from it. A formation energy has the Fermi level at the conduction edge, counts O from ½O₂ and H from ½H₂ at rest, and has Kumagai and Oba's correction for a charge's images. A level (q/q′) is the Fermi level at which those charges tie. Levels are counted from the same method's conduction edge in the perfect cell, with its atoms at rest, so a negative one is in the gap and a positive one in the band. A site that has no such form, as one that traps nothing, has no value. From each method's conduction edge, 29 levels lay on average 0.57 eV higher in r²SCAN than in the RPA with G₀W₀'s edge, and 0.40 higher in HSE06 (19 and 14% of G₀W₀'s gap). DD-PBE0's and HISS's differed from the RPA's by 2 and 5% of it (root mean squares), though their gaps are 17% wider. In a larger sample r²SCAN's offset from the RPA was about 60% greater in Ga₂O₃ than in In-rich films, and HSE06's 35% (from seven and eight levels), so both probably understate a fall in levels with Ga. Shallow forms may ionise in a larger cell, and are commonest in films with little Ga. We found no measured thermodynamic level or formation energy of this defect in an amorphous film, so those and their trends with composition are unchecked. r²SCAN and HSE06 make H a shallow donor in crystalline ZnO, In₂O₃ and β-Ga₂O₃, as H or muonium is observed to be, while DD-PBE0 and HISS put its (+1/−1) level 0.3 eV under β-Ga₂O₃'s conduction edge. In dense amorphous InGaZnO₄ each method makes the lowest H⁺ stabler than the lowest H⁻ up to the conduction edge, in all eight cells, and in HSE06 no neutral atom was stable at any of 58 sites, as measured carriers and muons imply. A hydroxyl beside two trapped electrons, which was searched after that check, is stabler than the cell's lowest H⁺ at the edge in one of them in DD-PBE0 and HISS, and in none in r²SCAN or HSE06. With no bar set, H⁻'s filled level there (at the 50 or so sites where it stood out from the valence band) was on average 27% shallower in HSE06 than a measured state that grows with H but may be OH's, and 3 to 6% deeper in HISS and DD-PBE0. Five of hydrogen's harmonic wavenumbers in crystalline ZnO and In₂O₃ were 5.3% from measured ones in r²SCAN (root mean square, with the stretches' anharmonicity taken out), which just misses our bar of 5%. HSE06's gap of amorphous InGaZnO₄ is 21% under measured ones, and DD-PBE0's and HISS's are 8 to 9% over."], "members": [{"member": "cell 1, site 112", "note": "Its defect led to a lower form of the cell.", "r²SCAN": 0.43, "HSE06": 0.27, "DD-PBE0": -0.19, "HISS": -0.01, "HSE06, relaxed": 0.24}, {"member": "cell 1, site 116", "r²SCAN": 0.22, "HSE06": -0.03, "DD-PBE0": -0.51, "HISS": -0.38, "HSE06, relaxed": -0.07}, {"member": "cell 1, site 145", "r²SCAN": 0.82, "HSE06": 0.63, "DD-PBE0": 0.21, "HISS": 0.53, "HSE06, relaxed": 0.59}, {"member": "cell 1, site 87", "r²SCAN": 0.68, "HSE06": 0.39, "DD-PBE0": -0.08, "HISS": 0.07, "HSE06, relaxed": 0.35}, {"member": "cell 2, site 112", "note": "Its trapped form is shallow in r²SCAN.", "r²SCAN": 0.46, "HSE06": 0.23, "DD-PBE0": -0.2, "HISS": 0.03, "HSE06, relaxed": 0.2}, {"member": "cell 2, site 142", "r²SCAN": 0.48, "HSE06": 0.15, "DD-PBE0": -0.31, "HISS": -0.09, "HSE06, relaxed": 0.12}, {"member": "cell 2, site 167", "r²SCAN": 0.39, "HSE06": 0.16, "DD-PBE0": -0.33, "HISS": -0.13, "HSE06, relaxed": 0.12}, {"member": "cell 2, site 85", "r²SCAN": 0.97, "HSE06": 0.94, "HISS": 0.83, "HSE06, relaxed": 0.91}, {"member": "cell 3, site 119", "r²SCAN": 0.51, "HSE06": 0.28, "DD-PBE0": -0.14, "HISS": 0.18, "HSE06, relaxed": 0.23}, {"member": "cell 3, site 142", "r²SCAN": 0.34, "HSE06": 0.09, "DD-PBE0": -0.35, "HISS": -0.11, "HSE06, relaxed": 0.05}, {"member": "cell 3, site 156", "r²SCAN": 0.75, "DD-PBE0": 0.06, "HISS": 0.22, "HSE06, relaxed": 0.48}, {"member": "cell 3, site 72", "note": "Its trapped form is shallow in r²SCAN.", "r²SCAN": 0.78, "HSE06": 0.72, "DD-PBE0": 0.3, "HISS": 0.49}, {"member": "cell 4, site 126", "note": "Its trapped form is shallow in r²SCAN.", "r²SCAN": 1.1, "HSE06": 0.8, "DD-PBE0": 0.39, "HISS": 0.47, "HSE06, relaxed": 0.77}, {"member": "cell 4, site 130", "r²SCAN": 1.32, "HSE06": 1.17, "DD-PBE0": 0.7, "HISS": 0.87, "HSE06, relaxed": 1.15}, {"member": "cell 4, site 145", "note": "Its trapped form is shallow in r²SCAN.", "r²SCAN": 0.49, "HSE06": 0.17, "DD-PBE0": -0.27, "HISS": -0.05, "HSE06, relaxed": 0.14}, {"member": "cell 4, site 157", "r²SCAN": 0.88, "HSE06": 0.69, "DD-PBE0": 0.24, "HISS": 0.43, "HSE06, relaxed": 0.65}, {"member": "cell 5, site 123", "r²SCAN": 1.03, "HSE06": 0.77, "DD-PBE0": 0.31, "HISS": 0.47, "HSE06, relaxed": 0.74}, {"member": "cell 5, site 165", "r²SCAN": 0.78, "HSE06": 0.58, "DD-PBE0": 0.19, "HISS": 0.4}, {"member": "cell 5, site 78", "r²SCAN": 0.71, "HSE06": 0.51, "DD-PBE0": 0.1, "HSE06, relaxed": 0.48}, {"member": "cell 5, site 98", "r²SCAN": 0.86, "HSE06": 0.64, "DD-PBE0": 0.18, "HISS": 0.34, "HSE06, relaxed": 0.61}, {"member": "cell 6, site 100", "r²SCAN": 0.35, "HSE06": 0.1, "DD-PBE0": -0.35, "HISS": -0.19, "HSE06, relaxed": 0.07}, {"member": "cell 6, site 122", "r²SCAN": 0.65, "HSE06": 0.44, "DD-PBE0": -0.01, "HISS": 0.23, "HSE06, relaxed": 0.42}, {"member": "cell 6, site 134", "HSE06": 0.4, "DD-PBE0": -0.07, "HISS": 0.07, "HSE06, relaxed": 0.37}, {"member": "cell 6, site 142", "HSE06": 0.74, "DD-PBE0": 0.34, "HISS": 0.6, "HSE06, relaxed": 0.71}, {"member": "cell 7, site 104", "r²SCAN": 0.29, "HSE06": 0.18, "DD-PBE0": -0.23, "HISS": 0.1, "HSE06, relaxed": 0.15}, {"member": "cell 7, site 116", "HSE06": 0.1, "DD-PBE0": -0.34, "HISS": -0.11, "HSE06, relaxed": 0.05}, {"member": "cell 7, site 155", "r²SCAN": 0.51, "HSE06": 0.37, "DD-PBE0": -0.06, "HISS": 0.28, "HSE06, relaxed": 0.34}, {"member": "cell 7, site 80", "r²SCAN": 0.69, "DD-PBE0": 0.15, "HISS": 0.44}, {"member": "cell 8, site 108", "r²SCAN": 0.99, "HSE06": 0.82, "DD-PBE0": 0.34, "HISS": 0.42, "HSE06, relaxed": 0.79}, {"member": "cell 8, site 142", "r²SCAN": 0.88, "HSE06": 0.75, "DD-PBE0": 0.33, "HISS": 0.51}, {"member": "cell 8, site 146", "r²SCAN": 0.3, "HSE06": 0.07, "DD-PBE0": -0.4, "HISS": -0.21, "HSE06, relaxed": 0.03}, {"member": "cell 8, site 94", "r²SCAN": 0.49, "HSE06": 0.3, "DD-PBE0": -0.17, "HISS": 0.06, "HSE06, relaxed": 0.27}]}, {"quantity": "the level (+1/−1) from the conduction edge with H⁻ alone at −1, in eV", "methods_and_checks": ["Plane-wave PAW DFT, in periodic amorphous cells of about 72 metal atoms that a learned potential quenched and r²SCAN relaxed. r²SCAN found the structures, and the hybrids are single points there. DD-PBE0 has 1/ε∞ of exact exchange, and HISS is a double range-separated hybrid. \"HSE06, relaxed\" is no single point, but has each structure converged again in HSE06. At each charge DFT relaxed starting structures about the site, and for a full shell that stayed there a learned potential proposed more. The lowest form at the site was taken, which needn't be the lowest in the cell. Where hops were searched, it then settled, step by step, into any lower minimum that it reaches with its electrons kept, either over less than 0.2 eV or, if that minimum is no hop away, by a way no higher than its lowest hop. Values are for the settled form unless they say otherwise. H was searched throughout one sphere, of radius 3.5 Å about an O, so its forms lie at different places. At +1 it's a hydroxyl. At −1 it was searched as H⁻ on metal, and separately as a hydroxyl beside two electrons that metals trap within 4.2 Å of the H, and a level takes the lower of those in each method unless it says otherwise. That second search mostly began by drawing two metals together as the O between them made way. It had no learned potential, hops or settling, so how fast its form arises is unknown, and charge 0 wasn't started from it. A formation energy has the Fermi level at the conduction edge, counts O from ½O₂ and H from ½H₂ at rest, and has Kumagai and Oba's correction for a charge's images. A level (q/q′) is the Fermi level at which those charges tie. Levels are counted from the same method's conduction edge in the perfect cell, with its atoms at rest, so a negative one is in the gap and a positive one in the band. A site that has no such form, as one that traps nothing, has no value. From each method's conduction edge, 29 levels lay on average 0.57 eV higher in r²SCAN than in the RPA with G₀W₀'s edge, and 0.40 higher in HSE06 (19 and 14% of G₀W₀'s gap). DD-PBE0's and HISS's differed from the RPA's by 2 and 5% of it (root mean squares), though their gaps are 17% wider. In a larger sample r²SCAN's offset from the RPA was about 60% greater in Ga₂O₃ than in In-rich films, and HSE06's 35% (from seven and eight levels), so both probably understate a fall in levels with Ga. Shallow forms may ionise in a larger cell, and are commonest in films with little Ga. We found no measured thermodynamic level or formation energy of this defect in an amorphous film, so those and their trends with composition are unchecked. r²SCAN and HSE06 make H a shallow donor in crystalline ZnO, In₂O₃ and β-Ga₂O₃, as H or muonium is observed to be, while DD-PBE0 and HISS put its (+1/−1) level 0.3 eV under β-Ga₂O₃'s conduction edge. In dense amorphous InGaZnO₄ each method makes the lowest H⁺ stabler than the lowest H⁻ up to the conduction edge, in all eight cells, and in HSE06 no neutral atom was stable at any of 58 sites, as measured carriers and muons imply. A hydroxyl beside two trapped electrons, which was searched after that check, is stabler than the cell's lowest H⁺ at the edge in one of them in DD-PBE0 and HISS, and in none in r²SCAN or HSE06. With no bar set, H⁻'s filled level there (at the 50 or so sites where it stood out from the valence band) was on average 27% shallower in HSE06 than a measured state that grows with H but may be OH's, and 3 to 6% deeper in HISS and DD-PBE0. Five of hydrogen's harmonic wavenumbers in crystalline ZnO and In₂O₃ were 5.3% from measured ones in r²SCAN (root mean square, with the stretches' anharmonicity taken out), which just misses our bar of 5%. HSE06's gap of amorphous InGaZnO₄ is 21% under measured ones, and DD-PBE0's and HISS's are 8 to 9% over."], "members": [{"member": "cell 1, site 112", "note": "Its defect led to a lower form of the cell.", "r²SCAN": 0.91, "HSE06": 0.7, "DD-PBE0": 0.22, "HISS": 0.27, "HSE06, relaxed": 0.66}, {"member": "cell 1, site 116", "r²SCAN": 0.81, "HSE06": 0.61, "DD-PBE0": 0.13, "HISS": 0.25, "HSE06, relaxed": 0.56}, {"member": "cell 1, site 145", "r²SCAN": 1.18, "HSE06": 0.98, "HISS": 0.67}, {"member": "cell 1, site 87", "r²SCAN": 0.79, "DD-PBE0": 0.09, "HISS": 0.19, "HSE06, relaxed": 0.53}, {"member": "cell 2, site 112", "r²SCAN": 0.77, "HSE06": 0.59, "DD-PBE0": 0.13, "HISS": 0.27, "HSE06, relaxed": 0.56}, {"member": "cell 2, site 142", "r²SCAN": 0.76, "HSE06": 0.54, "DD-PBE0": 0.05, "HISS": 0.13, "HSE06, relaxed": 0.5}, {"member": "cell 2, site 167", "r²SCAN": 0.56, "HSE06": 0.41, "DD-PBE0": -0.06, "HISS": 0.12, "HSE06, relaxed": 0.38}, {"member": "cell 2, site 85", "r²SCAN": 0.75, "DD-PBE0": 0.18, "HISS": 0.42, "HSE06, relaxed": 0.6}, {"member": "cell 3, site 119", "r²SCAN": 0.66, "HSE06": 0.45, "DD-PBE0": -0.04, "HISS": 0.04, "HSE06, relaxed": 0.41}, {"member": "cell 3, site 142", "r²SCAN": 0.78, "DD-PBE0": 0.11, "HISS": 0.27}, {"member": "cell 3, site 156", "r²SCAN": 0.71, "HSE06": 0.5, "DD-PBE0": 0.02, "HISS": 0.09, "HSE06, relaxed": 0.47}, {"member": "cell 3, site 72", "r²SCAN": 0.75, "HSE06": 0.54, "DD-PBE0": 0.08, "HISS": 0.21, "HSE06, relaxed": 0.5}, {"member": "cell 4, site 126", "r²SCAN": 1.04, "HSE06": 0.84, "DD-PBE0": 0.34, "HISS": 0.45, "HSE06, relaxed": 0.81}, {"member": "cell 4, site 130", "r²SCAN": 0.85, "HSE06": 0.64, "DD-PBE0": 0.17, "HISS": 0.31, "HSE06, relaxed": 0.61}, {"member": "cell 4, site 145", "r²SCAN": 0.99, "HSE06": 0.83, "DD-PBE0": 0.38, "HISS": 0.59, "HSE06, relaxed": 0.8}, {"member": "cell 4, site 157", "r²SCAN": 0.85, "HSE06": 0.71, "DD-PBE0": 0.25, "HISS": 0.41, "HSE06, relaxed": 0.68}, {"member": "cell 5, site 123", "r²SCAN": 0.86, "HSE06": 0.65, "DD-PBE0": 0.17, "HISS": 0.3, "HSE06, relaxed": 0.6}, {"member": "cell 5, site 165", "HSE06": 0.76, "DD-PBE0": 0.29, "HISS": 0.42}, {"member": "cell 5, site 78", "r²SCAN": 0.7, "HSE06": 0.49, "DD-PBE0": -0.01, "HISS": 0.08, "HSE06, relaxed": 0.46}, {"member": "cell 5, site 98", "r²SCAN": 0.8, "DD-PBE0": 0.08, "HISS": 0.15}, {"member": "cell 6, site 100", "r²SCAN": 0.79, "HSE06": 0.61, "DD-PBE0": 0.14, "HISS": 0.26}, {"member": "cell 6, site 122", "r²SCAN": 0.76, "HSE06": 0.58, "DD-PBE0": 0.12, "HISS": 0.23, "HSE06, relaxed": 0.53}, {"member": "cell 6, site 134", "r²SCAN": 0.81, "DD-PBE0": 0.16, "HISS": 0.3, "HSE06, relaxed": 0.58}, {"member": "cell 6, site 142", "r²SCAN": 0.7, "HSE06": 0.53, "DD-PBE0": 0.05, "HISS": 0.13, "HSE06, relaxed": 0.49}, {"member": "cell 7, site 104", "r²SCAN": 0.88, "HSE06": 0.71, "DD-PBE0": 0.26, "HISS": 0.46, "HSE06, relaxed": 0.68}, {"member": "cell 7, site 116", "r²SCAN": 0.85, "HSE06": 0.65, "DD-PBE0": 0.18, "HISS": 0.33}, {"member": "cell 7, site 155", "r²SCAN": 0.54, "HSE06": 0.32, "DD-PBE0": -0.17, "HISS": -0.05, "HSE06, relaxed": 0.29}, {"member": "cell 7, site 80", "r²SCAN": 0.98, "HSE06": 0.79, "DD-PBE0": 0.34, "HSE06, relaxed": 0.77}, {"member": "cell 8, site 108", "HSE06": 0.76, "DD-PBE0": 0.3, "HISS": 0.41}, {"member": "cell 8, site 142", "r²SCAN": 0.7, "HSE06": 0.53, "DD-PBE0": 0.05, "HISS": 0.18, "HSE06, relaxed": 0.5}, {"member": "cell 8, site 146", "r²SCAN": 0.85, "HSE06": 0.66, "DD-PBE0": 0.19, "HISS": 0.3, "HSE06, relaxed": 0.63}, {"member": "cell 8, site 94", "r²SCAN": 0.67, "HSE06": 0.48, "DD-PBE0": 0.01, "HISS": 0.16, "HSE06, relaxed": 0.45}]}, {"quantity": "the formation energy at charge −1 with H⁻ alone, in eV", "methods_and_checks": ["Plane-wave PAW DFT, in periodic amorphous cells of about 72 metal atoms that a learned potential quenched and r²SCAN relaxed. r²SCAN found the structures, and the hybrids are single points there. DD-PBE0 has 1/ε∞ of exact exchange, and HISS is a double range-separated hybrid. \"HSE06, relaxed\" is no single point, but has each structure converged again in HSE06. At each charge DFT relaxed starting structures about the site, and for a full shell that stayed there a learned potential proposed more. The lowest form at the site was taken, which needn't be the lowest in the cell. Where hops were searched, it then settled, step by step, into any lower minimum that it reaches with its electrons kept, either over less than 0.2 eV or, if that minimum is no hop away, by a way no higher than its lowest hop. Values are for the settled form unless they say otherwise. H was searched throughout one sphere, of radius 3.5 Å about an O, so its forms lie at different places. At +1 it's a hydroxyl. At −1 it was searched as H⁻ on metal, and separately as a hydroxyl beside two electrons that metals trap within 4.2 Å of the H, and a level takes the lower of those in each method unless it says otherwise. That second search mostly began by drawing two metals together as the O between them made way. It had no learned potential, hops or settling, so how fast its form arises is unknown, and charge 0 wasn't started from it. A formation energy has the Fermi level at the conduction edge, counts O from ½O₂ and H from ½H₂ at rest, and has Kumagai and Oba's correction for a charge's images. A level (q/q′) is the Fermi level at which those charges tie. Levels are counted from the same method's conduction edge in the perfect cell, with its atoms at rest, so a negative one is in the gap and a positive one in the band. A site that has no such form, as one that traps nothing, has no value. From each method's conduction edge, 29 levels lay on average 0.57 eV higher in r²SCAN than in the RPA with G₀W₀'s edge, and 0.40 higher in HSE06 (19 and 14% of G₀W₀'s gap). DD-PBE0's and HISS's differed from the RPA's by 2 and 5% of it (root mean squares), though their gaps are 17% wider. In a larger sample r²SCAN's offset from the RPA was about 60% greater in Ga₂O₃ than in In-rich films, and HSE06's 35% (from seven and eight levels), so both probably understate a fall in levels with Ga. Shallow forms may ionise in a larger cell, and are commonest in films with little Ga. We found no measured thermodynamic level or formation energy of this defect in an amorphous film, so those and their trends with composition are unchecked. r²SCAN and HSE06 make H a shallow donor in crystalline ZnO, In₂O₃ and β-Ga₂O₃, as H or muonium is observed to be, while DD-PBE0 and HISS put its (+1/−1) level 0.3 eV under β-Ga₂O₃'s conduction edge. In dense amorphous InGaZnO₄ each method makes the lowest H⁺ stabler than the lowest H⁻ up to the conduction edge, in all eight cells, and in HSE06 no neutral atom was stable at any of 58 sites, as measured carriers and muons imply. A hydroxyl beside two trapped electrons, which was searched after that check, is stabler than the cell's lowest H⁺ at the edge in one of them in DD-PBE0 and HISS, and in none in r²SCAN or HSE06. With no bar set, H⁻'s filled level there (at the 50 or so sites where it stood out from the valence band) was on average 27% shallower in HSE06 than a measured state that grows with H but may be OH's, and 3 to 6% deeper in HISS and DD-PBE0. Five of hydrogen's harmonic wavenumbers in crystalline ZnO and In₂O₃ were 5.3% from measured ones in r²SCAN (root mean square, with the stretches' anharmonicity taken out), which just misses our bar of 5%. HSE06's gap of amorphous InGaZnO₄ is 21% under measured ones, and DD-PBE0's and HISS's are 8 to 9% over."], "members": [{"member": "cell 1, site 112", "note": "Its own metals are Ga. Its defect led to a lower form of the cell.", "r²SCAN": 1.03, "HSE06": 0.83, "DD-PBE0": 0.31, "HISS": 0.31, "HSE06, relaxed": 0.79}, {"member": "cell 1, site 116", "note": "Its own metals are Zn2.", "r²SCAN": 0.98, "HSE06": 0.78, "DD-PBE0": 0.27, "HISS": 0.34}, {"member": "cell 1, site 145", "note": "Its own metals are InZn.", "r²SCAN": 1.39}, {"member": "cell 1, site 87", "note": "Its own metals are InZn.", "r²SCAN": 0.93, "HSE06": 0.68, "DD-PBE0": 0.17, "HISS": 0.22, "HSE06, relaxed": 0.64}, {"member": "cell 2, site 112", "note": "Its own metals are GaZn.", "r²SCAN": 0.98, "HSE06": 0.79, "DD-PBE0": 0.3, "HISS": 0.41, "HSE06, relaxed": 0.76}, {"member": "cell 2, site 142", "note": "Its own metals are InZn.", "r²SCAN": 0.64, "HSE06": 0.39, "DD-PBE0": -0.11, "HISS": 0.01, "HSE06, relaxed": 0.35}, {"member": "cell 2, site 167", "note": "Its own metals are Ga.", "r²SCAN": 0.39, "HSE06": 0.31, "DD-PBE0": -0.14, "HISS": 0.12, "HSE06, relaxed": 0.29}, {"member": "cell 2, site 85", "note": "Its own metals are Ga.", "r²SCAN": 0.97, "HISS": 0.87, "HSE06, relaxed": 0.93}, {"member": "cell 3, site 119", "note": "Its own metals are Zn2.", "r²SCAN": 0.83, "HSE06": 0.67, "DD-PBE0": 0.18, "HISS": 0.27, "HSE06, relaxed": 0.64}, {"member": "cell 3, site 142", "note": "Its own metals are InZn.", "r²SCAN": 1.15, "HSE06": 1.01, "HISS": 0.81, "HSE06, relaxed": 0.97}, {"member": "cell 3, site 156", "note": "Its own metals are GaZn.", "r²SCAN": 0.85, "HSE06": 0.71, "DD-PBE0": 0.22, "HISS": 0.3, "HSE06, relaxed": 0.67}, {"member": "cell 3, site 72", "note": "Its own metals are InZn.", "r²SCAN": 0.96, "HSE06": 0.78, "DD-PBE0": 0.33, "HISS": 0.49, "HSE06, relaxed": 0.74}, {"member": "cell 4, site 126", "note": "Its own metals are InZn.", "r²SCAN": 1.33, "HSE06": 1.01, "DD-PBE0": 0.46, "HISS": 0.47, "HSE06, relaxed": 0.99}, {"member": "cell 4, site 130", "note": "Its own metals are InZn.", "r²SCAN": 1.32, "HSE06": 1.17, "DD-PBE0": 0.7, "HISS": 0.87, "HSE06, relaxed": 1.15}, {"member": "cell 4, site 145", "note": "Its own metals are InZn.", "r²SCAN": 1.44, "HSE06": 1.33, "DD-PBE0": 0.9, "HISS": 1.16, "HSE06, relaxed": 1.31}, {"member": "cell 4, site 157", "note": "Its own metals are Zn2.", "r²SCAN": 1.26, "HSE06": 1.18, "HISS": 0.88, "HSE06, relaxed": 1.15}, {"member": "cell 5, site 123", "note": "Its own metals are InGaZn.", "r²SCAN": 1.4, "HSE06": 1.25, "DD-PBE0": 0.81, "HISS": 1.05, "HSE06, relaxed": 1.18}, {"member": "cell 5, site 165", "note": "Its own metals are Ga.", "r²SCAN": 0.84, "HSE06": 0.71, "DD-PBE0": 0.24, "HISS": 0.4, "HSE06, relaxed": 0.68}, {"member": "cell 5, site 78", "note": "Its own metals are Ga.", "HSE06": 0.72, "DD-PBE0": 0.23, "HSE06, relaxed": 0.69}, {"member": "cell 5, site 98", "note": "Its own metals are Zn.", "r²SCAN": 0.93, "HSE06": 0.76, "DD-PBE0": 0.27, "HISS": 0.4, "HSE06, relaxed": 0.74}, {"member": "cell 6, site 100", "note": "Its own metals are InGa.", "r²SCAN": 1.07, "HSE06": 0.91, "DD-PBE0": 0.44, "HISS": 0.58, "HSE06, relaxed": 0.88}, {"member": "cell 6, site 122", "note": "Its own metals are Ga.", "r²SCAN": 1.21, "HSE06": 1.11, "DD-PBE0": 0.65, "HISS": 0.81, "HSE06, relaxed": 1.08}, {"member": "cell 6, site 134", "note": "Its own metals are InGa.", "r²SCAN": 1.07, "HSE06": 0.91, "DD-PBE0": 0.44, "HISS": 0.58, "HSE06, relaxed": 0.88}, {"member": "cell 6, site 142", "note": "Its own metals are Zn2.", "r²SCAN": 1.14, "HSE06": 0.98, "DD-PBE0": 0.5, "HISS": 0.6}, {"member": "cell 7, site 104", "note": "Its own metals are GaZn.", "r²SCAN": 1.14, "HSE06": 1.02, "HISS": 0.83, "HSE06, relaxed": 0.99}, {"member": "cell 7, site 116", "note": "Its own metals are InZn.", "r²SCAN": 1.07, "DD-PBE0": 0.41, "HSE06, relaxed": 0.86}, {"member": "cell 7, site 155", "note": "Its own metals are In.", "r²SCAN": 0.92, "HSE06": 0.76, "DD-PBE0": 0.28, "HISS": 0.45}, {"member": "cell 7, site 80", "note": "Its own metals are In2.", "r²SCAN": 1.23, "HSE06": 1.11, "DD-PBE0": 0.69, "HISS": 0.97, "HSE06, relaxed": 1.08}, {"member": "cell 8, site 108", "note": "Its own metals are GaZn.", "r²SCAN": 0.99, "HSE06": 0.82, "DD-PBE0": 0.34, "HISS": 0.42, "HSE06, relaxed": 0.79}, {"member": "cell 8, site 142", "note": "Its own metals are InGa.", "r²SCAN": 0.98, "HSE06": 0.84, "HISS": 0.51, "HSE06, relaxed": 0.81}, {"member": "cell 8, site 146", "note": "Its own metals are InZn2.", "r²SCAN": 0.87, "HSE06": 0.72, "DD-PBE0": 0.24, "HSE06, relaxed": 0.68}, {"member": "cell 8, site 94", "note": "Its own metals are GaZn.", "r²SCAN": 1.17, "HSE06": 1.06, "DD-PBE0": 0.61, "HISS": 0.84, "HSE06, relaxed": 1.03}]}, {"quantity": "the energy at charge −1 of the hydroxyl beside trapped electrons, over H⁻'s, in eV", "methods_and_checks": ["Plane-wave PAW DFT, in periodic amorphous cells of about 72 metal atoms that a learned potential quenched and r²SCAN relaxed. r²SCAN found the structures, and the hybrids are single points there. DD-PBE0 has 1/ε∞ of exact exchange, and HISS is a double range-separated hybrid. \"HSE06, relaxed\" is no single point, but has each structure converged again in HSE06. At each charge DFT relaxed starting structures about the site, and for a full shell that stayed there a learned potential proposed more. The lowest form at the site was taken, which needn't be the lowest in the cell. Where hops were searched, it then settled, step by step, into any lower minimum that it reaches with its electrons kept, either over less than 0.2 eV or, if that minimum is no hop away, by a way no higher than its lowest hop. Values are for the settled form unless they say otherwise. H was searched throughout one sphere, of radius 3.5 Å about an O, so its forms lie at different places. At +1 it's a hydroxyl. At −1 it was searched as H⁻ on metal, and separately as a hydroxyl beside two electrons that metals trap within 4.2 Å of the H, and a level takes the lower of those in each method unless it says otherwise. That second search mostly began by drawing two metals together as the O between them made way. It had no learned potential, hops or settling, so how fast its form arises is unknown, and charge 0 wasn't started from it. A formation energy has the Fermi level at the conduction edge, counts O from ½O₂ and H from ½H₂ at rest, and has Kumagai and Oba's correction for a charge's images. A level (q/q′) is the Fermi level at which those charges tie. Levels are counted from the same method's conduction edge in the perfect cell, with its atoms at rest, so a negative one is in the gap and a positive one in the band. A site that has no such form, as one that traps nothing, has no value. From each method's conduction edge, 29 levels lay on average 0.57 eV higher in r²SCAN than in the RPA with G₀W₀'s edge, and 0.40 higher in HSE06 (19 and 14% of G₀W₀'s gap). DD-PBE0's and HISS's differed from the RPA's by 2 and 5% of it (root mean squares), though their gaps are 17% wider. In a larger sample r²SCAN's offset from the RPA was about 60% greater in Ga₂O₃ than in In-rich films, and HSE06's 35% (from seven and eight levels), so both probably understate a fall in levels with Ga. Shallow forms may ionise in a larger cell, and are commonest in films with little Ga. We found no measured thermodynamic level or formation energy of this defect in an amorphous film, so those and their trends with composition are unchecked. r²SCAN and HSE06 make H a shallow donor in crystalline ZnO, In₂O₃ and β-Ga₂O₃, as H or muonium is observed to be, while DD-PBE0 and HISS put its (+1/−1) level 0.3 eV under β-Ga₂O₃'s conduction edge. In dense amorphous InGaZnO₄ each method makes the lowest H⁺ stabler than the lowest H⁻ up to the conduction edge, in all eight cells, and in HSE06 no neutral atom was stable at any of 58 sites, as measured carriers and muons imply. A hydroxyl beside two trapped electrons, which was searched after that check, is stabler than the cell's lowest H⁺ at the edge in one of them in DD-PBE0 and HISS, and in none in r²SCAN or HSE06. With no bar set, H⁻'s filled level there (at the 50 or so sites where it stood out from the valence band) was on average 27% shallower in HSE06 than a measured state that grows with H but may be OH's, and 3 to 6% deeper in HISS and DD-PBE0. Five of hydrogen's harmonic wavenumbers in crystalline ZnO and In₂O₃ were 5.3% from measured ones in r²SCAN (root mean square, with the stretches' anharmonicity taken out), which just misses our bar of 5%. HSE06's gap of amorphous InGaZnO₄ is 21% under measured ones, and DD-PBE0's and HISS's are 8 to 9% over."], "members": [{"member": "cell 1, site 112", "note": "Its defect led to a lower form of the cell.", "r²SCAN": -0.6, "DD-PBE0": -0.51, "HISS": -0.32}, {"member": "cell 1, site 116", "r²SCAN": -0.76, "HSE06": -0.8, "DD-PBE0": -0.78, "HISS": -0.72, "HSE06, relaxed": -0.8}, {"member": "cell 1, site 145"}, {"member": "cell 1, site 87", "r²SCAN": -0.25, "HSE06": -0.29, "DD-PBE0": -0.25, "HISS": -0.15, "HSE06, relaxed": -0.29}, {"member": "cell 2, site 112", "note": "Its trapped form is shallow in r²SCAN.", "HSE06": -0.56, "DD-PBE0": -0.51, "HISS": -0.38, "HSE06, relaxed": -0.56}, {"member": "cell 2, site 142", "r²SCAN": -0.17, "HSE06": -0.24, "DD-PBE0": -0.2, "HISS": -0.1, "HSE06, relaxed": -0.23}, {"member": "cell 2, site 167", "r²SCAN": 0.11, "HSE06": -0.16, "DD-PBE0": -0.19, "HISS": -0.25, "HSE06, relaxed": -0.17}, {"member": "cell 2, site 85", "r²SCAN": 0.11, "HSE06": -0.01, "DD-PBE0": 0.0, "HISS": -0.04, "HSE06, relaxed": -0.01}, {"member": "cell 3, site 119", "r²SCAN": -0.32, "HSE06": -0.39, "DD-PBE0": -0.32, "HISS": -0.09, "HSE06, relaxed": -0.4}, {"member": "cell 3, site 142", "r²SCAN": -0.81, "HSE06": -0.92, "DD-PBE0": -0.92, "HISS": -0.91, "HSE06, relaxed": -0.91}, {"member": "cell 3, site 156", "r²SCAN": -0.1, "HSE06": -0.18, "DD-PBE0": -0.16, "HISS": -0.08, "HSE06, relaxed": -0.19}, {"member": "cell 3, site 72", "note": "Its trapped form is shallow in r²SCAN.", "r²SCAN": -0.18, "HSE06": -0.07, "DD-PBE0": -0.03, "HISS": 0.06}, {"member": "cell 4, site 126", "note": "Its trapped form is shallow in r²SCAN.", "r²SCAN": -0.23, "HSE06": -0.2, "DD-PBE0": -0.06, "HISS": 0.24, "HSE06, relaxed": -0.22}, {"member": "cell 4, site 130", "note": "Its trapped form is shallow in r²SCAN.", "r²SCAN": 0.08, "HSE06": 0.08, "DD-PBE0": 0.17, "HISS": 0.34, "HSE06, relaxed": 0.04}, {"member": "cell 4, site 145", "note": "Its trapped form is shallow in r²SCAN.", "HSE06": -1.16, "DD-PBE0": -1.17, "HISS": -1.22, "HSE06, relaxed": -1.17}, {"member": "cell 4, site 157", "r²SCAN": -0.38, "HSE06": -0.49, "DD-PBE0": -0.48, "HISS": -0.45, "HSE06, relaxed": -0.5}, {"member": "cell 5, site 123", "r²SCAN": -0.38, "HSE06": -0.49, "DD-PBE0": -0.5, "HISS": -0.58, "HSE06, relaxed": -0.45}, {"member": "cell 5, site 165", "r²SCAN": -0.05, "HSE06": -0.13, "DD-PBE0": -0.06, "HISS": 0.07, "HSE06, relaxed": -0.13}, {"member": "cell 5, site 78", "r²SCAN": -0.18, "HSE06": -0.21, "DD-PBE0": -0.14, "HISS": 0.06, "HSE06, relaxed": -0.21}, {"member": "cell 5, site 98", "r²SCAN": -0.08, "HSE06": -0.12, "DD-PBE0": -0.1, "HISS": -0.06, "HSE06, relaxed": -0.13}, {"member": "cell 6, site 100", "r²SCAN": -0.71, "HSE06": -0.82, "DD-PBE0": -0.79, "HISS": -0.77, "HSE06, relaxed": -0.81}, {"member": "cell 6, site 122", "HSE06": -0.67, "DD-PBE0": -0.66, "HISS": -0.58, "HSE06, relaxed": -0.66}, {"member": "cell 6, site 134", "r²SCAN": -0.44, "HSE06": -0.51, "DD-PBE0": -0.5, "HISS": -0.51, "HSE06, relaxed": -0.51}, {"member": "cell 6, site 142", "r²SCAN": -0.24, "HSE06": -0.25, "DD-PBE0": -0.16, "HISS": 0.07, "HSE06, relaxed": -0.25}, {"member": "cell 7, site 104", "r²SCAN": -0.85, "HSE06": -0.84, "DD-PBE0": -0.8, "HISS": -0.74, "HSE06, relaxed": -0.84}, {"member": "cell 7, site 116", "r²SCAN": -0.71, "HSE06": -0.79, "DD-PBE0": -0.75, "HISS": -0.66, "HSE06, relaxed": -0.8}, {"member": "cell 7, site 155", "r²SCAN": -0.41, "HSE06": -0.39, "DD-PBE0": -0.34, "HISS": -0.17, "HSE06, relaxed": -0.39}, {"member": "cell 7, site 80", "r²SCAN": -0.54, "HSE06": -0.54, "DD-PBE0": -0.53, "HISS": -0.53, "HSE06, relaxed": -0.53}, {"member": "cell 8, site 108", "r²SCAN": 0.26, "HSE06": 0.3, "DD-PBE0": 0.38, "HISS": 0.66, "HSE06, relaxed": 0.29}, {"member": "cell 8, site 142", "r²SCAN": -0.1, "HSE06": -0.09, "DD-PBE0": -0.03, "HISS": 0.12, "HSE06, relaxed": -0.09}, {"member": "cell 8, site 146", "r²SCAN": -0.58, "HSE06": -0.65, "DD-PBE0": -0.65, "HSE06, relaxed": -0.65}, {"member": "cell 8, site 94", "r²SCAN": -0.69, "HSE06": -0.76, "DD-PBE0": -0.78, "HISS": -0.78, "HSE06, relaxed": -0.76}]}, {"quantity": "the barrier of the lowest hop found at charge +1 (the proton moves to another O), in eV", "methods_and_checks": ["Plane-wave PAW DFT, in periodic amorphous cells of about 72 metal atoms that a learned potential quenched and r²SCAN relaxed. r²SCAN found the structures, and the hybrids are single points there. DD-PBE0 has 1/ε∞ of exact exchange, and HISS is a double range-separated hybrid. \"HSE06, relaxed\" is no single point, but has each structure converged again in HSE06. At each charge DFT relaxed starting structures about the site, and for a full shell that stayed there a learned potential proposed more. The lowest form at the site was taken, which needn't be the lowest in the cell. Where hops were searched, it then settled, step by step, into any lower minimum that it reaches with its electrons kept, either over less than 0.2 eV or, if that minimum is no hop away, by a way no higher than its lowest hop. Values are for the settled form unless they say otherwise. H was searched throughout one sphere, of radius 3.5 Å about an O, so its forms lie at different places. At +1 it's a hydroxyl. At −1 it was searched as H⁻ on metal, and separately as a hydroxyl beside two electrons that metals trap within 4.2 Å of the H, and a level takes the lower of those in each method unless it says otherwise. That second search mostly began by drawing two metals together as the O between them made way. It had no learned potential, hops or settling, so how fast its form arises is unknown, and charge 0 wasn't started from it. A hop moves an O or H by over 1.5 Å to another site, or changes what an H is bonded to. It keeps any trapped electrons at every minimum and saddle on its way, and in r²SCAN has a barrier back of at least 0.15 eV. Its barrier is r²SCAN's highest saddle over the start, with no zero-point energy or correction for images. Where it has several, those within 0.1 eV of that one were tested too, and some lower ones, as where its prefactor is large. Its rate adds the waiting time over any of them that lengthens the wait by a quarter or more in some method. An untested one may still be the slowest. A rate is along that one way, and counts no time in any minimum but the start. A hop's end may fall further. A single hop may be undone, so these aren't the activation energies of diffusion. A hop is a site's lowest of its sort in r²SCAN, even where the defect would sooner ionise. A site has no value where none of that sort was converged, and may have none where its search suggests a lower one, so those that have one needn't be typical. Nor has it one in a method in which the hop is shallow, with a filled level at its start or a counted saddle over the conduction edge or within 0.3 eV of it. Against the RPA at the same structures, 36 barriers of defects with H were on average 12% lower in r²SCAN, and 7 to 8% in HSE06 and DD-PBE0, while HISS's scattered by 12%. For 24 of bare vacancies, the root mean square difference was 5% in HSE06 and DD-PBE0, 10% in r²SCAN and 14% in HISS. Converged again in cells eight times as large, in r²SCAN at the lower cutoff, 61 barriers moved by 0.10 eV (root mean square; 12% of their mean), and most where the defect rearranges the film widely. Nine more had saddles whose filled level lay over r²SCAN's conduction edge or within 0.3 eV of it, and at least four of those ionised. Even with their electrons kept at the defect, the nine fell by 25% on average (17% in HSE06 at those structures), and two by over 75%. We found no measurement of single hops in a film, or of H⁻'s, so only H⁺'s long-range diffusion was tested. For H⁺ in crystalline In₂O₃, HSE06's diffusivity at 450 °C was 6 times the measured one, within our bar of 30 times, but its activation energy was 44% (0.21 eV) too high, which misses our bar of 25%. In amorphous InGaZnO₄, HSE06's diffusivity (a geometric mean of eight cells) was off from four measured ones by a factor of 12 (from the logarithms' root mean square), within the bar of 30, being about 12 times too low at 100 °C and 19 times too high at 400. Its activation energy was 54% (0.44 eV) over the slope through those four, which misses the bar of 25%, and the other methods' were 46 to 68% over. The search was widened after the first comparison, in which HSE06 had a factor of 14 and 61%. The four are from one study, by way of a later paper's figure, of films rich in H whose ratio we took to be 1:1:1, and don't lie on one line: deuterium's slope up to 200 °C is 0.89 eV, and H's from 300 °C is 1.29. In crystalline ZnO, where we set no bar as measured slopes disagree, HSE06's diffusivity at 300 °C was about 85 times two measured ones, which traps may lower. Models of films' anneals and transistors' drift that were built on like calculations have missed their tests against measurements."], "members": [{"member": "cell 1, site 112", "note": "Its own metals are GaZn. Its defect led to a lower form of the cell.", "r²SCAN": 0.63, "HSE06": 0.6, "HSE06, relaxed": 0.61}, {"member": "cell 1, site 116", "note": "Its own metals are InGa.", "r²SCAN": 1.06, "HSE06": 1.14, "DD-PBE0": 1.21, "HISS": 1.37, "HSE06, relaxed": 1.14}, {"member": "cell 1, site 145", "note": "Its own metals are InZn.", "r²SCAN": 0.99, "HSE06": 1.0, "DD-PBE0": 1.0, "HISS": 1.02, "HSE06, relaxed": 0.99}, {"member": "cell 1, site 87", "note": "Its own metals are InZn.", "r²SCAN": 0.82, "HSE06": 0.82, "DD-PBE0": 0.82, "HISS": 0.84, "HSE06, relaxed": 0.83}, {"member": "cell 2, site 142", "note": "Its own metals are InZn2.", "r²SCAN": 1.02, "HSE06": 1.05, "DD-PBE0": 1.06, "HISS": 1.05, "HSE06, relaxed": 1.05}, {"member": "cell 2, site 167", "note": "Its own metals are GaZn2.", "r²SCAN": 0.87, "HSE06": 0.87, "DD-PBE0": 0.84, "HISS": 0.79, "HSE06, relaxed": 0.87}, {"member": "cell 2, site 85", "note": "Its own metals are InZn2.", "r²SCAN": 0.59, "HSE06": 0.65, "DD-PBE0": 0.68, "HISS": 0.76, "HSE06, relaxed": 0.63}, {"member": "cell 3, site 119", "note": "Its own metals are In2Ga.", "r²SCAN": 0.46, "HSE06": 0.5, "DD-PBE0": 0.53, "HISS": 0.6, "HSE06, relaxed": 0.51}, {"member": "cell 3, site 142", "note": "Its own metals are InGa2.", "HSE06": 0.7, "DD-PBE0": 0.69, "HISS": 0.69, "HSE06, relaxed": 0.7}, {"member": "cell 3, site 156", "note": "Its own metals are GaZn2.", "r²SCAN": 0.45, "HSE06": 0.54, "DD-PBE0": 0.59, "HISS": 0.71}, {"member": "cell 3, site 72", "note": "Its own metals are In2Zn.", "r²SCAN": 0.79, "HSE06": 0.81, "DD-PBE0": 0.8, "HISS": 0.77, "HSE06, relaxed": 0.82}, {"member": "cell 4, site 126", "note": "Its own metals are Zn3.", "r²SCAN": 0.96, "HSE06": 1.07, "DD-PBE0": 1.08, "HISS": 1.12, "HSE06, relaxed": 1.08}, {"member": "cell 4, site 130", "note": "Its own metals are InZn2.", "HSE06": 0.5, "DD-PBE0": 0.51, "HISS": 0.54, "HSE06, relaxed": 0.5}, {"member": "cell 4, site 145", "note": "Its own metals are Ga2.", "r²SCAN": 0.59, "DD-PBE0": 0.66, "HISS": 0.77}, {"member": "cell 4, site 157", "note": "Its own metals are GaZn.", "r²SCAN": 0.66, "HSE06": 0.64, "DD-PBE0": 0.64, "HISS": 0.65, "HSE06, relaxed": 0.65}, {"member": "cell 5, site 123", "note": "Its own metals are InGaZn.", "r²SCAN": 0.32, "HSE06": 0.35, "DD-PBE0": 0.39, "HISS": 0.48, "HSE06, relaxed": 0.35}, {"member": "cell 5, site 165", "note": "Its own metals are InGa.", "r²SCAN": 0.51, "HSE06": 0.44, "DD-PBE0": 0.45, "HISS": 0.48, "HSE06, relaxed": 0.44}, {"member": "cell 5, site 78", "note": "Its own metals are Ga2.", "HSE06": 0.47, "DD-PBE0": 0.46, "HISS": 0.45, "HSE06, relaxed": 0.47}, {"member": "cell 5, site 98", "note": "Its own metals are InZn.", "r²SCAN": 0.68, "HSE06": 0.68, "DD-PBE0": 0.65, "HSE06, relaxed": 0.68}, {"member": "cell 6, site 100", "note": "Its own metals are InZn2.", "r²SCAN": 1.0, "HSE06": 1.07, "DD-PBE0": 1.11, "HSE06, relaxed": 1.07}, {"member": "cell 6, site 122", "note": "Its own metals are GaZn2.", "r²SCAN": 0.64, "HSE06": 0.69, "DD-PBE0": 0.72, "HISS": 0.78, "HSE06, relaxed": 0.69}, {"member": "cell 6, site 134", "note": "Its own metals are InGa.", "r²SCAN": 0.78, "HSE06": 0.83, "DD-PBE0": 0.87, "HSE06, relaxed": 0.83}, {"member": "cell 6, site 142", "note": "Its own metals are GaZn.", "r²SCAN": 0.27, "HSE06": 0.33, "HISS": 0.42, "HSE06, relaxed": 0.32}, {"member": "cell 7, site 104", "note": "Its own metals are InGaZn.", "r²SCAN": 0.78, "HSE06": 0.84, "DD-PBE0": 0.87, "HISS": 0.98, "HSE06, relaxed": 0.84}, {"member": "cell 7, site 116", "note": "Its own metals are In2.", "r²SCAN": 0.53, "HSE06": 0.58, "DD-PBE0": 0.61, "HISS": 0.65, "HSE06, relaxed": 0.59}, {"member": "cell 7, site 155", "note": "Its own metals are InGaZn.", "r²SCAN": 0.58, "DD-PBE0": 0.54, "HISS": 0.49}, {"member": "cell 7, site 80", "note": "Its own metals are InGa.", "r²SCAN": 0.91, "HSE06": 0.92, "DD-PBE0": 0.93, "HSE06, relaxed": 0.93}, {"member": "cell 8, site 108", "note": "Its own metals are GaZn.", "r²SCAN": 0.97, "HSE06": 1.03, "DD-PBE0": 1.07, "HSE06, relaxed": 1.04}, {"member": "cell 8, site 142", "note": "Its own metals are GaZn.", "r²SCAN": 0.33, "HSE06": 0.38, "DD-PBE0": 0.42, "HISS": 0.53, "HSE06, relaxed": 0.38}, {"member": "cell 8, site 146", "note": "Its own metals are InZn2.", "r²SCAN": 0.32, "HSE06": 0.34, "DD-PBE0": 0.33, "HISS": 0.3, "HSE06, relaxed": 0.35}, {"member": "cell 8, site 94", "note": "Its own metals are Ga2.", "r²SCAN": 0.82, "HSE06": 0.78, "DD-PBE0": 0.78, "HISS": 0.77, "HSE06, relaxed": 0.78}]}, {"quantity": "the barrier of the lowest hop found at charge −1 (H moves among the metals), in eV", "methods_and_checks": ["Plane-wave PAW DFT, in periodic amorphous cells of about 72 metal atoms that a learned potential quenched and r²SCAN relaxed. r²SCAN found the structures, and the hybrids are single points there. DD-PBE0 has 1/ε∞ of exact exchange, and HISS is a double range-separated hybrid. \"HSE06, relaxed\" is no single point, but has each structure converged again in HSE06. At each charge DFT relaxed starting structures about the site, and for a full shell that stayed there a learned potential proposed more. The lowest form at the site was taken, which needn't be the lowest in the cell. Where hops were searched, it then settled, step by step, into any lower minimum that it reaches with its electrons kept, either over less than 0.2 eV or, if that minimum is no hop away, by a way no higher than its lowest hop. Values are for the settled form unless they say otherwise. H was searched throughout one sphere, of radius 3.5 Å about an O, so its forms lie at different places. At +1 it's a hydroxyl. At −1 it was searched as H⁻ on metal, and separately as a hydroxyl beside two electrons that metals trap within 4.2 Å of the H, and a level takes the lower of those in each method unless it says otherwise. That second search mostly began by drawing two metals together as the O between them made way. It had no learned potential, hops or settling, so how fast its form arises is unknown, and charge 0 wasn't started from it. A hop moves an O or H by over 1.5 Å to another site, or changes what an H is bonded to. It keeps any trapped electrons at every minimum and saddle on its way, and in r²SCAN has a barrier back of at least 0.15 eV. Its barrier is r²SCAN's highest saddle over the start, with no zero-point energy or correction for images. Where it has several, those within 0.1 eV of that one were tested too, and some lower ones, as where its prefactor is large. Its rate adds the waiting time over any of them that lengthens the wait by a quarter or more in some method. An untested one may still be the slowest. A rate is along that one way, and counts no time in any minimum but the start. A hop's end may fall further. A single hop may be undone, so these aren't the activation energies of diffusion. A hop is a site's lowest of its sort in r²SCAN, even where the defect would sooner ionise. A site has no value where none of that sort was converged, and may have none where its search suggests a lower one, so those that have one needn't be typical. Nor has it one in a method in which the hop is shallow, with a filled level at its start or a counted saddle over the conduction edge or within 0.3 eV of it. Against the RPA at the same structures, 36 barriers of defects with H were on average 12% lower in r²SCAN, and 7 to 8% in HSE06 and DD-PBE0, while HISS's scattered by 12%. For 24 of bare vacancies, the root mean square difference was 5% in HSE06 and DD-PBE0, 10% in r²SCAN and 14% in HISS. Converged again in cells eight times as large, in r²SCAN at the lower cutoff, 61 barriers moved by 0.10 eV (root mean square; 12% of their mean), and most where the defect rearranges the film widely. Nine more had saddles whose filled level lay over r²SCAN's conduction edge or within 0.3 eV of it, and at least four of those ionised. Even with their electrons kept at the defect, the nine fell by 25% on average (17% in HSE06 at those structures), and two by over 75%. We found no measurement of single hops in a film, or of H⁻'s, so only H⁺'s long-range diffusion was tested. For H⁺ in crystalline In₂O₃, HSE06's diffusivity at 450 °C was 6 times the measured one, within our bar of 30 times, but its activation energy was 44% (0.21 eV) too high, which misses our bar of 25%. In amorphous InGaZnO₄, HSE06's diffusivity (a geometric mean of eight cells) was off from four measured ones by a factor of 12 (from the logarithms' root mean square), within the bar of 30, being about 12 times too low at 100 °C and 19 times too high at 400. Its activation energy was 54% (0.44 eV) over the slope through those four, which misses the bar of 25%, and the other methods' were 46 to 68% over. The search was widened after the first comparison, in which HSE06 had a factor of 14 and 61%. The four are from one study, by way of a later paper's figure, of films rich in H whose ratio we took to be 1:1:1, and don't lie on one line: deuterium's slope up to 200 °C is 0.89 eV, and H's from 300 °C is 1.29. In crystalline ZnO, where we set no bar as measured slopes disagree, HSE06's diffusivity at 300 °C was about 85 times two measured ones, which traps may lower. Models of films' anneals and transistors' drift that were built on like calculations have missed their tests against measurements."], "members": [{"member": "cell 1, site 112", "note": "Its own metals are Ga. Its defect led to a lower form of the cell.", "HSE06": 0.78, "DD-PBE0": 0.81, "HSE06, relaxed": 0.77}, {"member": "cell 1, site 116", "note": "Its own metals are Zn2.", "HSE06": 0.64, "DD-PBE0": 0.66, "HISS": 0.76, "HSE06, relaxed": 0.65}, {"member": "cell 1, site 145", "note": "Its own metals are InZn.", "r²SCAN": 0.7, "HSE06": 0.86, "DD-PBE0": 0.93, "HISS": 1.13}, {"member": "cell 1, site 87", "note": "Its own metals are InZn.", "r²SCAN": 0.96, "HSE06": 1.07, "DD-PBE0": 1.11, "HISS": 1.23, "HSE06, relaxed": 1.08}, {"member": "cell 2, site 112", "note": "Its own metals are GaZn.", "r²SCAN": 1.26, "HSE06": 1.32, "DD-PBE0": 1.35, "HISS": 1.47, "HSE06, relaxed": 1.33}, {"member": "cell 2, site 142", "note": "Its own metals are InZn.", "r²SCAN": 0.71, "HSE06": 0.76, "DD-PBE0": 0.77, "HISS": 0.72, "HSE06, relaxed": 0.77}, {"member": "cell 2, site 85", "note": "Its own metals are Ga.", "r²SCAN": 0.88, "HSE06": 0.81, "DD-PBE0": 0.76, "HSE06, relaxed": 0.8}, {"member": "cell 3, site 119", "note": "Its own metals are Zn2.", "r²SCAN": 1.05, "HSE06": 1.09, "DD-PBE0": 1.15, "HISS": 1.37, "HSE06, relaxed": 1.1}, {"member": "cell 3, site 142", "note": "Its own metals are InZn.", "HSE06": 0.75, "DD-PBE0": 0.74, "HISS": 0.72}, {"member": "cell 3, site 156", "note": "Its own metals are GaZn.", "r²SCAN": 0.59, "HSE06": 0.56, "HISS": 0.56}, {"member": "cell 3, site 72", "note": "Its own metals are InZn.", "r²SCAN": 0.94, "HSE06": 0.9, "DD-PBE0": 0.87, "HISS": 0.81}, {"member": "cell 4, site 126", "note": "Its own metals are InZn.", "r²SCAN": 0.69, "HSE06": 0.86, "DD-PBE0": 0.96, "HISS": 1.18, "HSE06, relaxed": 0.86}, {"member": "cell 4, site 130", "note": "Its own metals are InZn.", "r²SCAN": 0.23, "HSE06": 0.17, "DD-PBE0": 0.16, "HISS": 0.13, "HSE06, relaxed": 0.18}, {"member": "cell 4, site 145", "note": "Its own metals are InZn.", "r²SCAN": 0.39, "HSE06": 0.37, "DD-PBE0": 0.38, "HISS": 0.41}, {"member": "cell 4, site 157", "note": "Its own metals are Zn2.", "HSE06": 0.5, "DD-PBE0": 0.49, "HSE06, relaxed": 0.5}, {"member": "cell 5, site 123", "note": "Its own metals are InGaZn.", "r²SCAN": 0.51, "HSE06": 0.49, "DD-PBE0": 0.46, "HISS": 0.34, "HSE06, relaxed": 0.53}, {"member": "cell 5, site 165", "note": "Its own metals are Ga.", "r²SCAN": 1.28, "HSE06": 1.3, "DD-PBE0": 1.32, "HISS": 1.43, "HSE06, relaxed": 1.3}, {"member": "cell 5, site 78", "note": "Its own metals are Ga. In r²SCAN it would probably ionise first.", "r²SCAN": 0.91, "HSE06": 0.97, "DD-PBE0": 1.0, "HISS": 1.13, "HSE06, relaxed": 0.96}, {"member": "cell 5, site 98", "note": "Its own metals are Zn.", "r²SCAN": 0.54, "DD-PBE0": 0.58, "HISS": 0.61, "HSE06, relaxed": 0.58}, {"member": "cell 6, site 100", "note": "Its own metals are InGa.", "r²SCAN": 0.74, "HSE06": 0.79, "DD-PBE0": 0.81, "HISS": 0.84, "HSE06, relaxed": 0.79}, {"member": "cell 6, site 122", "note": "Its own metals are Ga.", "r²SCAN": 0.35, "HSE06": 0.34, "DD-PBE0": 0.35, "HISS": 0.42, "HSE06, relaxed": 0.35}, {"member": "cell 6, site 134", "note": "Its own metals are InGa. This hop was found by the search from another site of its cell, which reached the same start.", "r²SCAN": 0.74, "HSE06": 0.79, "DD-PBE0": 0.81, "HISS": 0.84, "HSE06, relaxed": 0.79}, {"member": "cell 6, site 142", "note": "Its own metals are Zn2.", "r²SCAN": 0.59, "HSE06": 0.64, "DD-PBE0": 0.69, "HISS": 0.88, "HSE06, relaxed": 0.64}, {"member": "cell 7, site 104", "note": "Its own metals are GaZn.", "r²SCAN": 0.56, "HSE06": 0.53, "DD-PBE0": 0.5, "HSE06, relaxed": 0.54}, {"member": "cell 7, site 116", "note": "Its own metals are InZn.", "r²SCAN": 0.65, "HSE06": 0.68, "DD-PBE0": 0.68, "HISS": 0.66, "HSE06, relaxed": 0.68}, {"member": "cell 7, site 155", "note": "Its own metals are In.", "r²SCAN": 0.91, "HSE06": 0.98, "DD-PBE0": 1.01, "HISS": 1.13, "HSE06, relaxed": 0.97}, {"member": "cell 7, site 80", "note": "Its own metals are In2.", "HISS": 0.51, "HSE06, relaxed": 0.54}, {"member": "cell 8, site 108", "note": "Its own metals are GaZn.", "r²SCAN": 0.6, "HSE06": 0.64, "DD-PBE0": 0.67, "HISS": 0.82, "HSE06, relaxed": 0.65}, {"member": "cell 8, site 142", "note": "Its own metals are InGa.", "HISS": 0.6}, {"member": "cell 8, site 146", "note": "Its own metals are InZn2.", "r²SCAN": 0.61, "HSE06": 0.69, "DD-PBE0": 0.71, "HISS": 0.82, "HSE06, relaxed": 0.7}, {"member": "cell 8, site 94", "note": "Its own metals are GaZn.", "HSE06": 0.5, "DD-PBE0": 0.51, "HSE06, relaxed": 0.51}]}, {"quantity": "the barrier of the lowest hop found at charge −1 (from H on metal to a hydroxyl), in eV", "methods_and_checks": ["Plane-wave PAW DFT, in periodic amorphous cells of about 72 metal atoms that a learned potential quenched and r²SCAN relaxed. r²SCAN found the structures, and the hybrids are single points there. DD-PBE0 has 1/ε∞ of exact exchange, and HISS is a double range-separated hybrid. \"HSE06, relaxed\" is no single point, but has each structure converged again in HSE06. At each charge DFT relaxed starting structures about the site, and for a full shell that stayed there a learned potential proposed more. The lowest form at the site was taken, which needn't be the lowest in the cell. Where hops were searched, it then settled, step by step, into any lower minimum that it reaches with its electrons kept, either over less than 0.2 eV or, if that minimum is no hop away, by a way no higher than its lowest hop. Values are for the settled form unless they say otherwise. H was searched throughout one sphere, of radius 3.5 Å about an O, so its forms lie at different places. At +1 it's a hydroxyl. At −1 it was searched as H⁻ on metal, and separately as a hydroxyl beside two electrons that metals trap within 4.2 Å of the H, and a level takes the lower of those in each method unless it says otherwise. That second search mostly began by drawing two metals together as the O between them made way. It had no learned potential, hops or settling, so how fast its form arises is unknown, and charge 0 wasn't started from it. A hop moves an O or H by over 1.5 Å to another site, or changes what an H is bonded to. It keeps any trapped electrons at every minimum and saddle on its way, and in r²SCAN has a barrier back of at least 0.15 eV. Its barrier is r²SCAN's highest saddle over the start, with no zero-point energy or correction for images. Where it has several, those within 0.1 eV of that one were tested too, and some lower ones, as where its prefactor is large. Its rate adds the waiting time over any of them that lengthens the wait by a quarter or more in some method. An untested one may still be the slowest. A rate is along that one way, and counts no time in any minimum but the start. A hop's end may fall further. A single hop may be undone, so these aren't the activation energies of diffusion. A hop is a site's lowest of its sort in r²SCAN, even where the defect would sooner ionise. A site has no value where none of that sort was converged, and may have none where its search suggests a lower one, so those that have one needn't be typical. Nor has it one in a method in which the hop is shallow, with a filled level at its start or a counted saddle over the conduction edge or within 0.3 eV of it. Against the RPA at the same structures, 36 barriers of defects with H were on average 12% lower in r²SCAN, and 7 to 8% in HSE06 and DD-PBE0, while HISS's scattered by 12%. For 24 of bare vacancies, the root mean square difference was 5% in HSE06 and DD-PBE0, 10% in r²SCAN and 14% in HISS. Converged again in cells eight times as large, in r²SCAN at the lower cutoff, 61 barriers moved by 0.10 eV (root mean square; 12% of their mean), and most where the defect rearranges the film widely. Nine more had saddles whose filled level lay over r²SCAN's conduction edge or within 0.3 eV of it, and at least four of those ionised. Even with their electrons kept at the defect, the nine fell by 25% on average (17% in HSE06 at those structures), and two by over 75%. We found no measurement of single hops in a film, or of H⁻'s, so only H⁺'s long-range diffusion was tested. For H⁺ in crystalline In₂O₃, HSE06's diffusivity at 450 °C was 6 times the measured one, within our bar of 30 times, but its activation energy was 44% (0.21 eV) too high, which misses our bar of 25%. In amorphous InGaZnO₄, HSE06's diffusivity (a geometric mean of eight cells) was off from four measured ones by a factor of 12 (from the logarithms' root mean square), within the bar of 30, being about 12 times too low at 100 °C and 19 times too high at 400. Its activation energy was 54% (0.44 eV) over the slope through those four, which misses the bar of 25%, and the other methods' were 46 to 68% over. The search was widened after the first comparison, in which HSE06 had a factor of 14 and 61%. The four are from one study, by way of a later paper's figure, of films rich in H whose ratio we took to be 1:1:1, and don't lie on one line: deuterium's slope up to 200 °C is 0.89 eV, and H's from 300 °C is 1.29. In crystalline ZnO, where we set no bar as measured slopes disagree, HSE06's diffusivity at 300 °C was about 85 times two measured ones, which traps may lower. Models of films' anneals and transistors' drift that were built on like calculations have missed their tests against measurements."], "members": [{"member": "cell 1, site 145", "note": "Its own metals are InZn."}, {"member": "cell 1, site 87", "note": "Its own metals are InZn.", "HSE06": 0.92, "DD-PBE0": 0.99, "HISS": 1.16, "HSE06, relaxed": 0.93}, {"member": "cell 2, site 112", "note": "Its own metals are GaZn.", "r²SCAN": 1.59, "HSE06": 1.64, "DD-PBE0": 1.72, "HISS": 1.91, "HSE06, relaxed": 1.64}, {"member": "cell 2, site 142", "note": "Its own metals are InZn.", "r²SCAN": 0.88, "HSE06": 0.87, "HISS": 0.96, "HSE06, relaxed": 0.88}, {"member": "cell 2, site 85", "note": "Its own metals are Ga.", "r²SCAN": 1.07, "HSE06": 1.06, "DD-PBE0": 1.08, "HISS": 1.13, "HSE06, relaxed": 1.06}, {"member": "cell 3, site 119", "note": "Its own metals are Zn2.", "r²SCAN": 1.25, "HSE06": 1.32, "DD-PBE0": 1.39, "HISS": 1.6, "HSE06, relaxed": 1.32}, {"member": "cell 3, site 142", "note": "Its own metals are InZn.", "r²SCAN": 0.82, "HSE06": 0.8, "DD-PBE0": 0.83, "HISS": 0.94, "HSE06, relaxed": 0.81}, {"member": "cell 3, site 156", "note": "Its own metals are GaZn.", "HSE06": 1.03, "DD-PBE0": 1.08, "HISS": 1.2, "HSE06, relaxed": 1.03}, {"member": "cell 3, site 72", "note": "Its own metals are InZn.", "HSE06": 1.42, "DD-PBE0": 1.43, "HISS": 1.48, "HSE06, relaxed": 1.43}, {"member": "cell 4, site 145", "note": "Its own metals are InZn.", "r²SCAN": 1.07, "HSE06": 1.05, "DD-PBE0": 1.06, "HISS": 1.1, "HSE06, relaxed": 1.05}, {"member": "cell 5, site 123", "note": "Its own metals are InGaZn.", "r²SCAN": 0.71, "HSE06": 0.65, "DD-PBE0": 0.64, "HSE06, relaxed": 0.69}, {"member": "cell 5, site 78", "note": "Its own metals are Ga. In r²SCAN it would probably ionise first.", "HSE06": 1.38, "DD-PBE0": 1.42, "HISS": 1.48, "HSE06, relaxed": 1.37}, {"member": "cell 6, site 100", "note": "Its own metals are InGa.", "HSE06": 0.63, "DD-PBE0": 0.69, "HISS": 0.77, "HSE06, relaxed": 0.64}, {"member": "cell 6, site 122", "note": "Its own metals are Ga.", "r²SCAN": 0.98, "HSE06": 1.06, "DD-PBE0": 1.14, "HISS": 1.36, "HSE06, relaxed": 1.07}, {"member": "cell 6, site 134", "note": "Its own metals are InGa. This hop was found by the search from another site of its cell, which reached the same start.", "HSE06": 0.63, "DD-PBE0": 0.69, "HISS": 0.77, "HSE06, relaxed": 0.64}, {"member": "cell 7, site 116", "note": "Its own metals are InZn.", "r²SCAN": 1.03, "HSE06": 1.09, "DD-PBE0": 1.16, "HISS": 1.29, "HSE06, relaxed": 1.09}, {"member": "cell 7, site 155", "note": "Its own metals are In.", "r²SCAN": 0.87, "HSE06": 0.88, "DD-PBE0": 0.9, "HSE06, relaxed": 0.87}, {"member": "cell 7, site 80", "note": "Its own metals are In2.", "HSE06": 1.4, "DD-PBE0": 1.44, "HISS": 1.57, "HSE06, relaxed": 1.4}, {"member": "cell 8, site 142", "note": "Its own metals are InGa.", "HSE06": 0.65, "DD-PBE0": 0.7, "HISS": 0.8, "HSE06, relaxed": 0.64}, {"member": "cell 8, site 146", "note": "Its own metals are InZn2.", "r²SCAN": 1.0, "HSE06": 1.04, "DD-PBE0": 1.1, "HISS": 1.25, "HSE06, relaxed": 1.04}, {"member": "cell 8, site 94", "note": "Its own metals are GaZn.", "r²SCAN": 0.92, "HSE06": 0.96, "DD-PBE0": 1.01, "HISS": 1.15, "HSE06, relaxed": 0.97}]}]}